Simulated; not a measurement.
{"formula": "Yb7Ni4InGe12", "space_group": "P4/m", "property": "orbital make-up of the electronic states", "method": {"name": "r²SCAN, with Löwdin's projections of the states", "program": "our DFT code", "known_error": "In our tests on 61 crystals, our DFT code and VASP agreed within 0.05 eV on a centre and 1 point on a share nine times in ten, but another choice of orbitals often changes a share by 10 to 60% of itself, and typically moves a centre by 0.1 eV, or by 0.3 for an early metal's d and 0.7 for a metal's p."}, "notes": ["Our DFT code projects the states on free atoms' orbitals, made orthogonal by Löwdin's method, and our own script averages over energy, so counts and shares are approximate.", "A shell's centre is the mean energy of the middle 80% of its filled states, over all its element's atoms, and its marks are the means around their 10% and 90% points. Its count includes its share of the bonds, so a formally empty shell has one too.", "Energies are from the Fermi level, and states are counted down to −12 eV, or −17 for Yb 5d, In 5s, In 5p, Ge 4s and Ge 4p. A shell may have gaps between its marks, so its centre is a mean and needn't be a level. Weight in a distant band can pull a mark far out, and the centre too.", "Densities of states are of both spins, and are converged to about 5%, except beside narrow peaks and in dips. Those at the Fermi level are averaged over about 0.1 eV, so beside a steep edge they take in its tail.", "The rest of the states lies in shells that aren't named, such as most elements' outer s, or in no orbital, as between the atoms. Most metals' empty p shells aren't projected on, so their neighbours' counts and shares take in part of that weight.", "The d shell of Yb is wide enough to take in part of the neighbours' states, so its weight in the filled states and at the Fermi level can be too high.", "These states are calculated without spin–orbit coupling, which would split In 5p and Yb 4f.", "The remaining notes are on the crystal's structure and ground state.", "r²SCAN binds trivalent Yb too weakly, by about 0.6 eV for each Yb atom beyond its usual error, and divalent YbCl₂ by 0.4, in our tests against measurement. It also puts Yb's filled 4f levels too high, which narrows the gap of a compound of divalent Yb or closes it."], "caution": "The crystal's structure or ground state is in some doubt; see the notes after the results.", "structure": {"cell": {"a": 10.333, "c": 4.189}, "sites": [["Yb", "1a", 0, 0, 0], ["Yb", "2f", 0, 0.5, 0.5], ["Yb", "4k", 0.3234, 0.3269, 0.5], ["Ni", "4j", 0.1152, 0.723, 0], ["In", "1c", 0.5, 0.5, 0], ["Ge", "4j", 0.1151, 0.288, 0], ["Ge", "4j", 0.2123, 0.5127, 0], ["Ge", "4k", 0.0596, 0.8052, 0.5]], "relaxed_in": "r²SCAN", "starting_structure": "a measured one from the Crystallography Open Database"}, "values": {"filled_shells": {"Yb 5d": {"electrons_per_atom": 2.0, "centre_eV": -3.99, "lower_mark_eV": -9.8, "upper_mark_eV": -0.5}, "Yb 4f": {"electrons_per_atom": 13.7, "centre_eV": -0.34, "lower_mark_eV": -0.6, "upper_mark_eV": -0.2}, "Ni 3d": {"electrons_per_atom": 8.9, "centre_eV": -2.38, "lower_mark_eV": -3.7, "upper_mark_eV": -1.1}, "In 5s": {"electrons_per_atom": 0.9, "centre_eV": -5.8, "lower_mark_eV": -8.9, "upper_mark_eV": -2.6}, "In 5p": {"electrons_per_atom": 1.9, "centre_eV": -2.7, "lower_mark_eV": -7.9, "upper_mark_eV": -0.7}, "Ge 4s": {"electrons_per_atom": 1.3, "centre_eV": -8.7, "lower_mark_eV": -11.0, "upper_mark_eV": -4.0}, "Ge 4p": {"electrons_per_atom": 2.7, "centre_eV": -3.08, "lower_mark_eV": -6.8, "upper_mark_eV": -0.8}}, "states_at_the_fermi_level_per_eV_per_atom": 0.87, "mean_states_per_eV_per_atom_in_ranges_from_the_fermi_level": {"−1.5 to 0 eV": 3.15, "−0.3 to 0 eV": 5.16, "0 to 0.3 eV": 0.51, "0 to 1.5 eV": 0.36}, "shares_at_the_fermi_level_percent": {"Yb 4f": 51, "Ge 4p": 21, "Yb 5d": 14, "Ni 3d": 9, "Ge 4s": 2, "In 5p": 1, "the rest": 2}, "states_at_the_fermi_level_per_eV_per_atom_of_its_element": {"Yb 5d": 0.42, "Yb 4f": 1.5, "Ni 3d": 0.49, "In 5s": 0.032, "In 5p": 0.21, "Ge 4s": 0.04, "Ge 4p": 0.35}}, "ground_state": {"method": "r²SCAN", "program": "our DFT code", "energy_above_hull_meV_per_atom": 13, "magnetic_order": "ferromagnetic", "kind_of_order_is_decided_in_this_method": false}, "notes_on_the_results": {"notes": ["Within 1.5 eV of the Fermi level the density of states, per eV and atom and averaged over about 0.1 eV, is highest (13.92) at −0.30 eV. It stays above half of that from −0.42 to −0.18 eV. Within 1.5 eV of the Fermi level it is lowest (0.23) at +0.90 eV.", "The remaining notes are on the crystal's structure and ground state.", "The magnetic order is undecided, since the lowest states are too close to rank with confidence. DFT often gives a metal weak moments that the real one lacks, so this one's may not be real."]}, "run_times": {"this_property": ["Our DFT code, r²SCAN single point with density of states (24 atoms, 144 k-points, 784-point k-mesh for the density of states, spin-polarised): 7.3 min on 32 vCPUs (Intel Xeon).", "Our DFT code, r²SCAN single point with density of states (24 atoms, 468 k-points, 784-point k-mesh for the density of states, spin-polarised): 29 min on 16 vCPUs (Intel Xeon).", "Together these used 11 vCPU-hours."]}}